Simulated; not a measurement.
{"formula": "Zr2Cr3Mn", "space_group": "C2/m", "property": "magnetic moments under pressure", "method": {"name": "r²SCAN, from cells of slightly less and more volume with the shape and atoms relaxed, at 0 K", "program": "dft", "known_error": "In our tests of r²SCAN on three strongly magnetic metals, the net moment's fall with pressure was within 12% of the measured one in two of them, but three times too small in YFe₂, and in 29 crystals whose d ln m/d ln V was 1 or more, another meta-GGA found no magnetic order in half, and typically differed by a factor of two in the rest."}, "notes": ["r²SCAN can give V, Cr or Mn moments that are too large, or that the real metal lacks, and may then make it far too soft. In one test, on ten metals in which a third or more of the atoms were of those elements and had at least 1 μB, three bulk moduli were 24 to 43% below the measured ones, and the rest within 18%.", "The remaining notes are on the crystal's structure and ground state.", "r²SCAN puts the magnetic metals Cr, Fe and Co too low in energy beside many of their compounds, so one that has been made can seem unstable, most of all where that element is among its competing phases.", "r²SCAN can give a metal moments that are too large, or that the real one lacks, and can choose the wrong order.", "r²SCAN's large moments on Cr made several metals' volumes over 5% too large in our tests."], "structure": {"cell": {"a": 8.769, "b": 5.373, "c": 5.32, "beta": 127.34}, "sites": [["Zr", "4i", 0.3749, 0, 0.6242], ["Cr", "2a", 0, 0, 0], ["Cr", "4e", 0.25, 0.25, 0], ["Mn", "2c", 0, 0, 0.5]], "relaxed_in": "r²SCAN", "starting_structure": "a calculated one from the Alexandria database"}, "values": {"log_moment_slope_with_log_volume": 1.5, "hydrostatic_bulk_modulus_GPa": 92.4}, "ground_state": {"method": "r²SCAN", "program": "dft", "energy_above_hull_meV_per_atom": 76, "magnetic_order": "ferrimagnetic"}, "notes_on_the_results": {"notes": ["With 2% less and more volume (steps of 0.02 in ln V), and the shape and atoms relaxed, in the same magnetic order, the pressure changes by +1.92 and −1.78 GPa, which is a bulk modulus of 92.4 GPa. Each 1% of volume changes a by 0.36%, b by 0.33% and c by 0.28%, and the angles too.", "The integral of the spin density's size, which is 2.18 μB per atom, changes by −3.08% when squeezed and by +2.94% when stretched, so d ln m/d ln V is 1.50. The net moment changes by +0.002 and −0.003 μB per formula unit.", "The remaining notes are on the crystal's structure and ground state.", "The crystal's relaxation began in space group R-3m with 6 atoms in the primitive cell, and didn't keep that symmetry."]}, "run_times": {"this_property": ["r²SCAN relaxation in a fixed cell, 7 runs (6 atoms, 945 k-points, spin-polarised): from 25 s (2 steps) to 31 s (1 step) on 16 vCPUs (AMD EPYC), summing to 3.2 min."]}}